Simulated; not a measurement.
{"formula": "NpTa4O12", "space_group": "I4/mmm", "property": "effective masses", "method": {"name": "r²SCAN without spin–orbit coupling or phonons, as the bare bands' conductivity masses, averaged over each edge's carriers at 300 K", "program": "The DFT code and BoltzTraP2 26.3.1"}, "notes": ["A carrier's mass is the harmonic mean over directions.", "The distance to the next band is the least at one k-point, among the states within 0.1 eV of the edge.", "A density-of-states mass is that of one band with both spins which would hold as many carriers.", "The moments are held in their order, which a real crystal may have lost at 300 K. Another order, even of nearly the same energy, can halve or double a heavy mass.", "Values are capped at 50 mₑ. A heavier mass is only rough, and the interpolation's noise can make it far too light.", "In reality an actinide's 5f bands are much changed by spin–orbit coupling and by correlation, which are left out, so the figures for any edge that is made of them are only a rough guide.", "Coordinates of k are in the reciprocal axes of the conventional cell.", "The remaining notes are on the crystal's structure and ground state.", "A partly filled 5f shell has several states in r²SCAN, and a calculation can end in one that is up to 0.1 eV per atom above the lowest, with another gap and another ranking of the magnetic orders.", "The ground state's moments on neptunium are the spins alone, without the orbital moments that spin–orbit coupling brings. The real moments on neptunium, and their order, may be quite different, or they may vanish.", "r²SCAN puts the filled 5f levels of neptunium too high and the empty ones too low, so the real gap may be much wider than r²SCAN's, as it was by 1.5 to 2 eV in our tests of three dioxides.", "With spin–orbit coupling a gap in r²SCAN is usually too narrow, so it needn't be nearer the real one than the gap without.", "r²SCAN can choose the wrong magnetic order, or give one to a crystal that really has none."], "caution": "Some of these results are doubtful; see the notes after them.", "structure": {"cell": {"a": 7.809, "c": 7.624}, "sites": [["Np", "2a", 0, 0, 0], ["Ta", "8f", 0.25, 0.25, 0.25], ["O", "8h", 0.2837, 0.2837, 0], ["O", "16n", 0, 0.239, 0.1967]], "relaxed_in": "r²SCAN", "starting_structure": "a calculated one from the Alexandria database"}, "values": {"electron_mass_mₑ": 17, "electron_masses_by_direction_mₑ": {"in the ab plane": 23, "along c": 12}, "electron_density_of_states_mass_mₑ": 14, "effective_density_of_conduction_states_at_300_K_per_cm3": 1.4e+21, "conduction_bottom_at": "zone-boundary point k = (1, 0, 0)", "distance_to_the_next_conduction_band_of_its_spin_eV": 0.0, "distance_to_the_conduction_bottom_of_the_other_spin_eV": 0.46, "hole_mass_mₑ": 37, "hole_masses_by_direction_mₑ": {"in the ab plane": "over 50", "along c": 18}, "hole_density_of_states_mass_mₑ": 20, "effective_density_of_valence_states_at_300_K_per_cm3": 2.2e+21, "valence_top_at": "near k = (0.72, 0.28, 0)", "distance_to_the_next_valence_band_of_its_spin_eV": 0.0, "distance_to_the_valence_top_of_the_other_spin_eV": 0.67}, "ground_state": {"method": "r²SCAN", "program": "dft", "energy_above_hull_meV_per_atom": 52, "magnetic_order": "ferromagnetic", "kind_of_order_is_decided_in_this_method": false}, "notes_on_the_results": {"notes": ["Two bands of one spin meet at the conduction bottom, to within 5 meV.", "Holes, whose edge lies at a point near k = (0.72, 0.28, 0): 79 mₑ in the ab plane and 18.1 along c, with a harmonic mean of 37.3. Their density-of-states mass, that of one band with both spins which would hold as many carriers as all their valleys do, is 19.7 mₑ. At the edge's own wavevector, the next band of its spin lies 0.04 eV lower. Among the states within 0.1 eV of the edge, that vertical distance falls to zero. The other spin's edge lies about 0.67 eV lower.", "HSE06 puts the conduction bottom at Γ, so the electrons' masses may differ from these.", "HSE06 puts the valence top at zone-boundary point k = (1, 0, 0), so the holes' masses may differ from these.", "The gap of these bands, 1.57 eV, is well under HSE06's, 3.56, so their edges may be other states than the real ones, or have other shapes.", "The remaining notes are on the crystal's structure and ground state.", "The magnetic order is undecided, since the lowest states are too close to rank with confidence."], "on_the_method": {"known_error": "We have no test on magnets or on bands as narrow as its electrons' and holes', whose masses depend strongly on the functional, and whose real carriers often hop as small polarons."}}, "run_times": {"this_property": ["r²SCAN single point with band energies, 6 runs (17 atoms, 6×6×6 k-mesh, spin-polarised): from 23 s (bands at 30 k-points) to 76 s (bands at 320 k-points) on 16 vCPUs (Intel Xeon), summing to 4.1 min.", "BoltzTraP2, band interpolation and Boltzmann transport (17 atoms, 8 bands, 172 irreducible k-points): 7 s on 4 vCPUs (AMD EPYC).", "Together these used 66 vCPU-minutes."]}}